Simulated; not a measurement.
{"formula": "Y2Zr4In3N3", "space_group": "C2/c", "property": "orbital make-up of the electronic states", "method": {"name": "r²SCAN, with Löwdin's projections of the states", "program": "our DFT code", "known_error": "In our tests on 61 crystals, our DFT code and VASP agreed within 0.05 eV on a centre and 1 point on a share nine times in ten, but another choice of orbitals often changes a share by 10 to 60% of itself, and typically moves a centre by 0.1 eV, or by 0.3 for an early metal's d and 0.7 for a metal's p."}, "notes": ["Our DFT code projects the states on free atoms' orbitals, made orthogonal by Löwdin's method, and our own script averages over energy, so counts and shares are approximate.", "A shell's centre is the mean energy of the middle 80% of its filled states, over all its element's atoms, and its marks are the means around their 10% and 90% points. Its count includes its share of the bonds, so a formally empty shell has one too.", "What a shell has below the lowest energy that is counted, as in the 2s bands of N, O and F, is left out, so its count can be short.", "Energies are from the Fermi level, and states are counted down to −12 eV, or −17 for In 5s. A shell may have gaps between its marks, so its centre is a mean and needn't be a level. Weight in a distant band can pull a mark far out, and the centre too.", "Densities of states are of both spins, and are converged to about 5%, except beside narrow peaks and in dips. Those at the Fermi level are averaged over about 0.1 eV, so beside a steep edge they take in its tail.", "The rest of the states lies in shells that aren't named, such as most elements' outer s, or in no orbital, as between the atoms. Most metals' empty p shells aren't projected on, so their neighbours' counts and shares take in part of that weight.", "The d shell of Y is wide enough to take in part of the neighbours' states, so its weight in the filled states and at the Fermi level can be too high.", "These states are calculated without spin–orbit coupling, which would split In 5p."], "values": {"filled_shells": {"Y 4d": {"electrons_per_atom": 1.9, "centre_eV": -2.61, "lower_mark_eV": -5.6, "upper_mark_eV": -0.5}, "Zr 4d": {"electrons_per_atom": 2.7, "centre_eV": -2.72, "lower_mark_eV": -5.5, "upper_mark_eV": -0.6}, "In 5s": {"electrons_per_atom": 1.1, "centre_eV": -5.89, "lower_mark_eV": -8.3, "upper_mark_eV": -2.8}, "In 5p": {"electrons_per_atom": 2.3, "centre_eV": -2.64, "lower_mark_eV": -6.5, "upper_mark_eV": -1.0}, "N 2p": {"electrons_per_atom": 4.0, "centre_eV": -4.89, "lower_mark_eV": -5.7, "upper_mark_eV": -3.9}}, "states_at_the_fermi_level_per_eV_per_atom": 0.3, "mean_states_per_eV_per_atom_in_ranges_from_the_fermi_level": {"−1.5 to 0 eV": 0.45, "−0.3 to 0 eV": 0.27, "0 to 0.3 eV": 0.37, "0 to 1.5 eV": 0.49}, "shares_at_the_fermi_level_percent": {"Zr 4d": 53, "Y 4d": 21, "In 5p": 14, "N 2p": 4, "In 5s": 3, "the rest": 5}, "states_at_the_fermi_level_per_eV_per_atom_of_its_element": {"Y 4d": 0.38, "Zr 4d": 0.47, "In 5s": 0.034, "In 5p": 0.17, "N 2p": 0.05}}, "structure": {"cell": {"a": 10.209, "b": 5.893, "c": 15.198, "beta": 102.98}, "sites": [["Y", "8f", 0.048, 0.0809, 0.9029], ["Zr", "8f", 0.1087, 0.4102, 0.077], ["Zr", "8f", 0.2276, 0.4196, 0.4229], ["In", "4e", 0, 0.5033, 0.25], ["In", "8f", 0.2073, 0.1236, 0.251], ["N", "4c", 0.25, 0.25, 0], ["N", "8f", 0.0847, 0.2539, 0.5]], "relaxed_in": "r²SCAN", "starting_structure": "a calculated one from the Open Quantum Materials Database"}, "ground_state": {"method": "r²SCAN", "program": "our DFT code", "energy_above_hull_meV_per_atom": 23, "magnetic_order": "none"}, "notes_on_the_results": {"notes": ["Within 1.5 eV of the Fermi level the density of states, per eV and atom and averaged over about 0.1 eV, is highest (1.11) at −1.45 eV. It stays above half of that from −1.93 to −1.18 eV, which reaches beyond those 1.5 eV. Within 1.5 eV of the Fermi level it is lowest (0.26) at −0.15 eV."]}, "run_times": {"this_property": ["Our DFT code, r²SCAN single point with density of states (24 atoms, 7×7×7 k-mesh, 13×13×13 k-mesh for the density of states): 4.2 min on 16 vCPUs (AMD EPYC)."]}}